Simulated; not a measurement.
{"property": "XPS core-level shifts at a defect", "host": "zinc-blende GaP", "formula": "GaP", "space_group": "F-43m", "defect": "Si on a site of Ga next to Te on a site of P", "symbol": "Si_Ga–Te_P(0)", "charge": 0, "series": ["Core-level shifts of Te in zinc-blende GaP", "Core-level shifts of Si in zinc-blende GaP", "Core-level shifts of the host's atoms around a guest on a site of Ga next to Te on a site of P in zinc-blende GaP"], "method": "Every value is calculated by DFT, and not measured, in the plane-wave PAW program VASP 6.6.1. The cell has 216 sites, on a lattice from r²SCAN in our DFT code, with one mean-value k-point, a cutoff of 410 eV, a finer grid for the density than usual and the PAW files Ga_GW, P_GW, Si_GW and Te_GW. The Ga that gets a hole has Ga_d_GW instead, whose d shell is in the valence, both with the hole and without, but not in the relaxation or the table of atoms. The start is the lowest state of this charge in an earlier search of many sites, shapes and spins, in r²SCAN and HSE06. Its relaxation is in the meta-GGA r²SCAN, as a closed shell. That state's bonds, charges and core levels are used to choose at most three atoms, within 5.5 Å of the defect. On that structure, r²SCAN, the screened hybrid HSE06 and the GGA PBEsol give each one's binding energy as the difference of two total energies (ΔSCF), without and with a whole core hole. Its electron leaves the cell, the valence electrons relax, and the atoms and the other core electrons are held. The hole has no spin, and there is no spin–orbit coupling. Such an energy holds a constant of the PAW file, so only its shift is given, from a reference in the same supercell. Our own code aligns each cell with the perfect one by its far atoms' core levels, and takes out the potential of a charged defect's images, as Kumagai and Oba's point charges (Phys. Rev. B 89, 195205) in the crystal's calculated static permittivity. Bader charges are from critic2, with the smooth valence density summed in the whole density's basins, so they can differ from all-electron ones. The warm-ups start from neutral atoms' density, which in a charged cell draws a harmless warning from VASP's mixer (BRMIX).", "definitions": "A positive shift is to a higher binding energy. It's that between two peaks of one sample, with one Fermi level, in the limit of few defects. A defect that moves the Fermi level also moves all the peaks together, which isn't counted. A charged defect's own potential is counted, with no screening by free carriers or by a nearby defect of the other sign. The initial-state part is from the Kohn–Sham core level in the ground state, and the screening part is the rest, which is negative where the electrons screen the hole better than at the reference. The final state is the one that an SCF with a closed shell reached, and there are no satellites, widths or intensities. Few atoms lie beside a dilute defect, so a shift doesn't show that its peak could be seen. A small v is a vacancy.", "lab_check": "This method missed its lab check, whose mark was a mean miss of 25%. On 36 shifts of a host's atom with one or two known bonds changed, r²SCAN's mean miss was 0.63 eV, or 56% of the measured shifts' mean size (59% in HSE06 and 52% in PBEsol). Of the 34 that were measured at 0.3 eV or more, it gave 33 the right sign and 1 almost no shift, but it gave the smaller shift of Si–H in silicon the wrong sign. All are lines of O, C, Si, Ge or As, so no metal's line was checked, and none was measured at a lone defect in a bulk crystal. They are of the same bond at a surface, at an interface or in a film, where its strain, screening and charge differ. Our shift was too large in 13 of the 14 where our defect was charged (mostly O–H), and too small in 15 of the 22 where it was neutral. On 6 shifts between two forms of a guest, mostly in heavily doped or implanted samples, r²SCAN's mean miss was 2.55 eV (89%), with every sign right. Most of that miss is from two shifts in SiO₂ between forms of opposite charge, which it made about 2.5 times too large.", "known_error": "In our tests in r²SCAN, a cell about twice as large moved 35 shifts at 16 charged defects by a mean 0.02 eV (1.5% of their mean size) and at most 0.08, and 12 shifts at 6 neutral ones by a mean 0.04 eV (6%) and at most 0.15, at a deep defect in silicon. A cutoff of 600 eV with harder PAW files for the light elements moved 20 shifts by a mean 0.01 eV (0.7%). Like atoms' core levels in the perfect cells differ by up to 0.04 eV, and mostly by under 0.01, so a shift of under 0.1 eV means little. Searching 61 defects again, with three times the random moves, found a lower state at 7 of their 183 stable charges (4%).", "notes": ["With one k-point, atoms that should be alike beside a deep defect in silicon can differ in their places and shifts, and the most shifted of them is the one given. This host has shown the same error.", "In our tests on a few gas molecules, the frozen core of this PAW file for Si made Si 2p shifts about 10% larger than all-electron ΔSCF's in PySCF with bonds to F or Cl, and about 20% with bonds to O."], "lines": [{"line": "Te 3d", "atom": "Te1", "which": "the defect's own Te", "neighbours_in_r²SCAN": "3 Ga at 2.61 Å", "Bader_charge_in_r²SCAN_e": -0.45, "against": "the line of Te_P(+1) in the same crystal", "shift_eV": {"r²SCAN": -0.78, "HSE06": -0.79, "PBEsol": -0.72}, "agreement_between_methods": "The three methods agree on the sign. They span 0.07 eV, or 9% of their mean size.", "parts_in_r²SCAN_eV": {"initial_state": -0.82, "screening": 0.04}, "alignment_and_images_included_in_r²SCAN_eV": -0.21, "reference_sites_in_r²SCAN": [{"neighbours": "4 Ga at 2.64 Å", "Bader_charge_e": -0.48}]}, {"line": "Si 2p", "atom": "Si2", "which": "the defect's own Si", "neighbours_in_r²SCAN": "3 P at 2.29 Å and 3 Ga at 2.91 to 2.92 Å", "Bader_charge_in_r²SCAN_e": 1.12, "against": "the line of Si_Ga(+1) in the same crystal", "shift_eV": {"r²SCAN": -1.85, "HSE06": -1.86, "PBEsol": -1.61}, "agreement_between_methods": "The three methods agree on the sign. They span 0.25 eV, or 14% of their mean size.", "parts_in_r²SCAN_eV": {"initial_state": -1.69, "screening": -0.16}, "alignment_and_images_included_in_r²SCAN_eV": -0.17, "reference_sites_in_r²SCAN": [{"neighbours": "4 P at 2.28 Å", "Bader_charge_e": 1.95}]}, {"line": "Ga 2p", "atom": "Ga7", "which": "the Ga whose bonds the defect changes most, or one of several such, which is on or near a site of its own, 2.6 Å from the nearest part of the defect", "neighbours_in_r²SCAN": "3 P at 2.33 to 2.35 Å and 1 Te at 2.61 Å", "Bader_charge_in_r²SCAN_e": 0.75, "against": "the line of Ga in the perfect crystal", "shift_eV": {"r²SCAN": 0.1, "HSE06": 0.11, "PBEsol": 0.09}, "agreement_between_methods": "The three methods don't settle the sign, as at least one is within 0.1 eV of zero. They span 0.02 eV.", "parts_in_r²SCAN_eV": {"initial_state": 0.14, "screening": -0.04}, "alignment_and_images_included_in_r²SCAN_eV": 0.04, "reference_sites_in_r²SCAN": [{"neighbours": "4 P at 2.36 Å", "Bader_charge_e": 0.8}]}], "structure_in_r²SCAN": {"shape": "One Te lies on a 4-fold site of P, with 3 Ga at 2.61 Å. One Si lies between the sites, with 3 P at 2.29 Å and 3 Ga at 2.91 to 2.92 Å. A 4-fold site of Ga is empty, 2.13 Å from the Te and 1.31 Å from the Si. Those two atoms are 3.44 Å apart.", "largest_force_eV_per_Å": 0.03, "triplet_above_the_closed_shell_at_this_structure_and_k_point_eV": 1.22, "nearest_and_most_shifted_atoms": {"columns": "atom, x, y and z (Å from the defect's middle), Bader charge (e), and initial-state shift (eV; Ga 2p, P 2p, Si 2p and Te 3d) from its own site in the perfect crystal, or for one of the defect's own atoms from its reference. The initial-state shifts of Ga are rough here, with the d shell frozen, which has moved them by up to 0.6 eV, or more than their size", "rows": ["Te1 -1.072 1.072 -1.072 -0.45 -0.82", "Si2 0.914 -0.913 0.914 +1.12 -1.69", "P3 -1.202 -1.536 1.536 -1.00 +0.06", "P4 1.537 -1.537 -1.202 -1.00 +0.06", "P5 1.537 1.202 1.536 -1.00 +0.06", "Ga6 0.231 2.669 -2.669 +0.75 +0.14", "Ga7 -2.669 -0.231 -2.669 +0.75 +0.14", "Ga8 -2.669 2.669 0.231 +0.75 +0.14", "Ga9 2.907 -0.171 2.907 +0.80 -0.15", "Ga10 0.171 -2.907 2.907 +0.80 -0.15", "Ga11 2.908 -2.907 0.170 +0.80 -0.15", "P12 1.528 -4.272 1.527 -0.79 -0.05", "P13 1.528 -1.527 4.272 -0.79 -0.05", "P14 4.272 -1.528 1.527 -0.79 -0.05", "Ga15 -2.564 -0.141 2.882 +0.80 +0.08", "Ga16 -2.564 -2.882 0.141 +0.80 +0.08", "P17 4.272 1.206 4.272 -0.80 -0.12", "P18 -1.205 -4.272 4.272 -0.80 -0.12"]}, "references": {"Si_Ga(+1)": "One Si lies on a 4-fold site of Ga, with 4 P at 2.28 Å.", "Te_P(+1)": "One Te lies on a 4-fold site of P, with 4 Ga at 2.64 Å."}, "primitive_cell_Å": ["2.7260 -2.7260 0.0000", "-2.7260 0.0000 -2.7260", "2.7260 2.7260 0.0000"], "supercell_matrix": [[-3, -6, -3], [-3, 0, 3], [-3, 0, -3]], "nearest_image_Å": 16.4}, "run_times": ["r²SCAN relaxation in VASP, with core levels and a triplet's single point, 3 runs (216 atoms): 640 to 1,407 s each on 16 vCPUs (AMD EPYC).", "r²SCAN relaxation of the perfect cell in VASP, with core levels (216 atoms): 505 s on 16 vCPUs (AMD EPYC).", "r²SCAN single point in VASP, and its Bader charges in critic2, 4 runs (216 atoms): 797 to 923 s each on 16 vCPUs (AMD EPYC).", "r²SCAN single points without a core hole and with each, in VASP, from a semilocal warm-up, 6 runs (216 atoms): 791 to 1,149 s each on 16 vCPUs (AMD EPYC, Intel Xeon).", "HSE06 single point without a core hole, in VASP, from a semilocal warm-up, 6 runs (216 atoms): 1,091 to 2,756 s each on 16 vCPUs (AMD EPYC, Intel Xeon).", "HSE06 single point with a core hole, in VASP, from a semilocal warm-up, 7 runs (216 atoms): 1,297 to 2,580 s each on 16 vCPUs (AMD EPYC, Intel Xeon).", "PBEsol single points without a core hole and with each, in VASP, from a semilocal warm-up, 6 runs (216 atoms): 366 to 719 s each on 16 vCPUs (AMD EPYC, Intel Xeon).", "PBEsol single point without a core hole, in VASP, from a semilocal warm-up (216 atoms): 176 s on 16 vCPUs (Intel Xeon)."]}